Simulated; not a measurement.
{"formula": "Ba2FeO4", "space_group": "I4/mmm", "property": "magnetic ordering temperature, exchange couplings and magnons", "method": {"name": "r²SCAN linear response, with a classical Monte Carlo", "program": "The DFT code and UppASD 6.0.2"}, "notes": ["These values belong to the calculated collinear order, which may well not be the real one, and another order would have others.", "The spins are turned slightly, with all the electrons free to relax, and the energy is mapped on E = −Σ J e·e over pairs of unit vectors, so a positive J favours parallel spins.", "The response leaves out the U with which the crystal was relaxed.", "The model leaves out anisotropy, which can hold a collinear order against a small gain.", "The Curie–Weiss temperature is much rougher than an ordering temperature, and can have the wrong sign where couplings compete.", "A coupling's neighbours are the number of such pairs that an atom of its first site has, on average.", "An element's sites are numbered as they come in the structure.", "The remaining notes are on the crystal's structure and ground state.", "r²SCAN+U can choose the wrong magnetic order, or give one to a crystal that really has none."], "caution": "Some of these results are doubtful; see the notes after them.", "structure": {"cell": {"a": 4.017, "c": 13.054}, "sites": [["Ba", "4e", 0, 0, 0.3578], ["Fe", "2a", 0, 0, 0], ["O", "4c", 0, 0.5, 0], ["O", "4e", 0, 0, 0.1467]], "relaxed_in": "r²SCAN+U (U = 2.5 eV on Fe)", "starting_structure": "a calculated one from the Alexandria database"}, "values": {"curie_temperature_K": null, "mean_field_temperature_K": null, "curie_weiss_temperature_K": 514, "model_keeps_the_order": false, "magnon_bandwidth_meV": null, "mean_spins_with_what_they_induce_μB": {"Fe": 3.94}, "chief_couplings": [{"pair": "Fe–Fe", "distance_Å": 4.02, "neighbours": 4, "J_meV": 49.3}, {"pair": "Fe–Fe", "distance_Å": 5.68, "neighbours": 4, "J_meV": -1.9}, {"pair": "Fe–Fe", "distance_Å": 7.12, "neighbours": 8, "J_meV": 0.14}, {"pair": "Fe–Fe", "distance_Å": 8.03, "neighbours": 4, "J_meV": -13.5}, {"pair": "Fe–Fe", "distance_Å": 12.05, "neighbours": 4, "J_meV": -3.4}]}, "ground_state": {"method": "r²SCAN+U", "program": "dft", "energy_above_hull_meV_per_atom": 9, "magnetic_order": "ferromagnetic", "kind_of_order_is_decided_in_this_method": false}, "notes_on_the_results": {"notes": ["An oxide or a halide without a gap is often a false metal, whose couplings can be far from the real crystal's.", "In this calculation it is a metal. The moment on O1 (0.15 μB) counts as induced, and not as a spin. Induced moments are by Hirshfeld's partitioning.", "All of one atom's couplings add up to: Fe +133 meV. The model fades them out between 12 and 24 Å, and each sum is of the faded ones, though the chief couplings are given whole.", "Cooled in UppASD, the model ends in a spiral or canted state, 4.8 meV per spin below this order. That gain is 6.7% of the cooled state's energy. In that state the Fe–Fe pairs at 4.02 Å that are parallel in this order have a mean cosine of +0.74, and the Fe–Fe pairs at 8.03 Å that are parallel in this order have a mean cosine of +0.09.", "In a classical Monte Carlo (UppASD) the cooled state orders at 105 K, against 551 K in mean field. Since that state isn't the collinear order that was calculated, neither of its temperatures is given as a value. Couplings from small turns may not hold so far from the calculated order, so they suggest only that turning some spins would lower it. In one direction its order has next to no stiffness, since its layers or chains are hardly coupled or since couplings cancel, and a lone layer or chain of such spins never quite orders. So the Monte Carlo's figure is only an estimate: the temperature at which the order spreads across the finite sample that was simulated, or across one of its layers. Whether and where the real crystal orders would depend on its anisotropy and on quantum fluctuations, which are left out.", "The response is on a k-mesh of 864 points, with a smearing of 0.1 eV.", "A metal's distant couplings converge slowly. In our test on 142 metals of up to 16 atoms, by the force theorem, a k-mesh 1.5 times as fine, with the couplings faded out by 36 Å, changed the mean-field temperature by a median 1%. It changed those stiffnesses and magnon speeds that we would give as values by a median 3%, and one in ten by over 14%, and it reversed the order's stability against small turns in 9 of the metals.", "The remaining notes are on the crystal's structure and ground state.", "The crystal lies 9 meV per atom above another structure of this formula, one from our own calculations in space group Cmce.", "The magnetic order is undecided, since the lowest states are too close to rank with confidence.", "The Fe ions lie on a symmetry axis and, by a rough count from the net moment, may have their d level partly filled, and no run started from a Jahn–Teller distortion that alternates from ion to ion. So r²SCAN+U could have missed a gap that needs such a distortion, or an order of the orbitals or charges.", "The crystal comes out as a metal with its U, which suits insulators: a U favours moments, and an order of charges or orbitals that would open a gap can be missed."]}, "run_times": {"this_property": ["r²SCAN single point (7 atoms, 147 k-points, spin-polarised, light settings): 6 s on 4 vCPUs (AMD EPYC).", "r²SCAN single point with exchange couplings (7 atoms, 864 k-points, spin-polarised): 4.3 min on 4 vCPUs (Intel Xeon).", "UppASD, classical Heisenberg Monte Carlo temperature scan with the model's ground state (1 spin and 279 couplings per cell, supercells of some thousands of spins): 5.7 min on 2 vCPUs (Intel Xeon).", "UppASD, classical Heisenberg Monte Carlo temperature scan with the model's ground state, repeated with runs 16 times as long (1 spin and 279 couplings per cell, supercells of some thousands of spins): 7.7 min on 16 vCPUs (AMD EPYC).", "Together these used 2.5 vCPU-hours."]}}